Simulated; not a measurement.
{"formula": "Cs3NpO2Cl4", "space_group": "C2/c", "property": "orbital make-up of the electronic states", "method": {"name": "r²SCAN+U (U = 1 eV on Np), with Löwdin's projections of the states", "program": "dft", "known_error": "We haven't tested it with a U on an f shell, and without a U another choice of orbitals often changes a share by 10 to 60% of itself, and typically moves a centre by 0.1 eV, or by 0.3 for an early metal's d and 0.7 for a metal's p."}, "notes": ["The DFT code projects the states on free atoms' orbitals, made orthogonal by Löwdin's method, and our own script averages over energy, so counts and shares are approximate.", "A shell's centre is the mean energy of the middle 80% of its filled states, over all its element's atoms, and its marks are the means around their 10% and 90% points. Its count includes its share of the bonds, so a formally empty shell has one too.", "What a shell has below the lowest energy that is counted, as in the 2s bands of N, O and F, is left out, so its count can be short.", "Energies are from the valence-band top, and states are counted down to −12 eV, or −17 for Cs 5p. A shell may have gaps between its marks, so its centre is a mean and needn't be a level. Weight in a distant band can pull a mark far out, and the centre too.", "The U lowers the filled states of the shell that it acts on and raises the empty ones, so these figures depend on its size.", "In reality the 5f states of Np are much changed by spin–orbit coupling and by correlation, which are left out, so their figures are only a rough guide.", "The shares of the highest filled and the lowest empty state are means over any states that are degenerate with them. Those within 0.3 eV can differ, since a flatter band nearby can outweigh that state.", "The rest of the states lies in shells that aren't named, such as most elements' outer s, or in no orbital, as between the atoms. Most metals' empty p shells aren't projected on, so their neighbours' counts and shares take in part of that weight.", "The empty d shell of Cs isn't projected on, so the other atoms' shares take in part of that weight.", "The d shell of Np is wide enough to take in part of the neighbours' states, so its weight in the filled states can be too high.", "These states are calculated without spin–orbit coupling, which would split Cs 5p.", "The remaining notes are on the crystal's structure and ground state.", "The ground state's moments on neptunium are the spins alone, without the orbital moments that spin–orbit coupling brings. The real moments on neptunium, and their order, may be quite different, or they may vanish.", "With spin–orbit coupling a gap in r²SCAN+U is usually too narrow, so it needn't be nearer the real one than the gap without.", "r²SCAN+U can choose the wrong magnetic order, or give one to a crystal that really has none."], "caution": "The crystal's structure or ground state is in some doubt; see the notes after the results.", "values": {"filled_shells": {"Cs 5p": {"electrons_per_atom": 6.0, "centre_eV": -7.34, "lower_mark_eV": -7.5, "upper_mark_eV": -7.1}, "Np 6d": {"electrons_per_atom": 1.6, "centre_eV": -3.41, "lower_mark_eV": -4.4, "upper_mark_eV": -2.5}, "Np 5f": {"electrons_per_atom": 3.9, "centre_eV": -1.19, "lower_mark_eV": -2.9, "upper_mark_eV": 0.0}, "O 2p": {"electrons_per_atom": 4.4, "centre_eV": -3.19, "lower_mark_eV": -3.9, "upper_mark_eV": -1.9}, "Cl 3p": {"electrons_per_atom": 5.6, "centre_eV": -2.13, "lower_mark_eV": -2.9, "upper_mark_eV": -1.6}}, "shares_within_0.3_eV_of_the_valence_band_top_percent": {"Np 5f": 90, "Cl 3p": 9, "the rest": 1}, "shares_within_0.3_eV_of_the_conduction_band_bottom_percent": {"Np 5f": 97, "Cl 3p": 2, "the rest": 1}, "shares_of_the_highest_filled_state_percent": {"Np 5f": 87, "Cl 3p": 12, "the rest": 1}, "shares_of_the_lowest_empty_state_percent": {"Np 5f": 96, "Cl 3p": 2, "the rest": 1}, "other_spins_edge_below_the_valence_band_top_eV": 1.08, "other_spins_edge_above_the_conduction_band_bottom_eV": 0.18, "top_and_bottom_have_opposite_spins": false}, "structure": {"cell": {"a": 15.743, "b": 7.305, "c": 12.835, "beta": 117.74}, "sites": [["Cs", "4e", 0, 0.0799, 0.25], ["Cs", "8f", 0.1521, 0.3126, 0.6286], ["Np", "4c", 0.25, 0.25, 0], ["O", "8f", 0.198, 0.1105, 0.8671], ["Cl", "8f", 0.0956, 0.1798, 0.0443], ["Cl", "8f", 0.1559, 0.4444, 0.367]], "relaxed_in": "r²SCAN+U (U = 1 eV on Np)", "starting_structure": "a measured one from the Crystallography Open Database"}, "ground_state": {"method": "r²SCAN+U", "program": "dft", "energy_above_hull_meV_per_atom": 0, "magnetic_order": "ferromagnetic", "kind_of_order_is_decided_in_this_method": false}, "notes_on_the_results": {"notes": ["The highest energy at which Cs 5p holds most of the states is −7.15 eV, and the next band begins 3.15 eV above that.", "The remaining notes are on the crystal's structure and ground state.", "The magnetic order is undecided, since the lowest states are too close to rank with confidence. The spins lie 7.3 Å or more apart and hardly couple, so they would be paramagnetic at all but the lowest temperatures.", "The electrons with a U may settle in several states, and this is the lowest that a search found in this cell."]}, "run_times": {"this_property": ["r²SCAN+U single point with density of states (20 atoms, 4×4×4 k-mesh, 9×9×9 k-mesh for the density of states, spin-polarised): 4.4 min on 16 vCPUs (AMD EPYC)."]}}